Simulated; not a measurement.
{"formula": "Mg4ZnO4(OH)2", "space_group": "P-3m1", "property": "band gap", "method": {"name": "HSE06, without phonons or spin–orbit coupling, but for the values that name the coupling", "program": "dft", "known_error": "In our tests on crystals other than halides to which it gave 4 to 6 eV, HSE06 missed 14 measured band gaps by 0.4 eV on average, nearly always too narrow, and 28 edges of absorption by as much, either way."}, "structure": {"cell": {"a": 3.012, "c": 14.555}, "sites": [["Mg", "2d", "1/3", "2/3", 0.1664], ["Mg", "2d", "1/3", "2/3", 0.6674], ["Zn", "1a", 0, 0, 0], ["O", "2c", 0, 0, 0.2493], ["O", "2d", "1/3", "2/3", 0.4054], ["O", "2d", "1/3", "2/3", 0.9146], ["H", "2d", "1/3", "2/3", 0.4712]], "relaxed_in": "r²SCAN+rVV10", "starting_structure": "a calculated one, made by putting other elements into a structure from the Materials Project or the Crystallography Open Database and relaxing it with the learned potential PET-OMat"}, "values": {"band_gap_eV": 5.21, "gap_type": "direct", "valence_top_at": "Γ", "conduction_bottom_at": "Γ", "least_direct_gap_eV": 5.21, "band_gap_with_spin_orbit_eV": 5.2}, "ground_state": {"method": "r²SCAN+rVV10", "program": "dft", "energy_above_hull_meV_per_atom": 27, "band_gap_eV": 4.06, "magnetic_order": "none"}, "notes_on_the_results": {"notes": ["The valence bands are as high at A, to within 0.01 eV.", "The gap with spin–orbit coupling is HSE06's, less the 0.01 eV that the coupling takes from the gap in r²SCAN on this structure."]}, "run_times": {"this_property": ["HSE06 single point (13 atoms, 72 k-points): 10 s on 16 vCPUs (Intel Xeon).", "r²SCAN single point, 2 runs (13 atoms): 7 s (128 k-points) and 10 s (432 k-points) on 4 vCPUs (Intel Xeon).", "r²SCAN single point with band energies, 2 runs (13 atoms, 128 k-points): 6 s (bands at 12 k-points) and 8 s (bands at 80 k-points) on 4 vCPUs (Intel Xeon).", "r²SCAN+SOC single point with band energies (13 atoms, 128 k-points, with a search for the band edges over many further k-points): 7 s on 16 vCPUs (Intel Xeon).", "Together these used 6.6 vCPU-minutes.", "Of these, the runs added for a study of the band edges with spin–orbit coupling (methods run: r²SCAN, r²SCAN+SOC) used 3.9 vCPU-minutes.", "A calculation may also rest on runs that weren't added for it."]}}